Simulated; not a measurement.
{"formula": "AgZrO(AsO4)", "space_group": "C2/c", "property": "infrared spectrum", "method": {"name": "r²SCAN, from the harmonic vibrations at Γ and the Born charges", "program": "dft", "known_error": "In our tests of r²SCAN on 200 measured infrared and Raman lines of 41 crystals, half of the frequencies were within 1.6% and nine in ten within 7%, soft ones worst, but no intensity was compared with a measurement."}, "notes": ["By symmetry, the optical modes are 9Ag + 12Bg, seen in Raman spectra alone; and 11Au + 13Bu, seen in infrared spectra alone.", "Only a few kinds of bond are examined in naming a mode's motion, so it may also stretch others.", "The lines are at their harmonic, transverse frequencies, and a negative one is imaginary. Stability away from Γ wasn't calculated. Intensities are areas, averaged over directions and for a mole of the formula as it's written. A relative one has the largest as 100, and is null where symmetry forbids the line. Brackets give the direction of the field that is absorbed. Only the main shares of the kinetic energy are given.", "The remaining notes are on the crystal's structure and ground state.", "r²SCAN puts Cu's and Ag's filled d levels too high, so such a compound's gap is typically 0.8 to 1.5 eV too narrow, and can close."], "structure": {"cell": {"a": 7.191, "b": 9.022, "c": 7.657, "beta": 115.51}, "sites": [["Ag", "4e", 0, 0.3226, 0.25], ["Zr", "4a", 0, 0, 0], ["As", "4e", 0, 0.6751, 0.25], ["O", "4e", 0, 0.0717, 0.25], ["O", "8f", 0.0878, 0.2182, 0.6205], ["O", "8f", 0.1844, 0.4393, 0.9018]], "relaxed_in": "r²SCAN", "starting_structure": "a calculated one from the Alexandria database"}, "values": {"infrared_active_lines": 24, "strongest_line_cm-1": 425, "its_intensity_km_per_mol": 1394, "total_intensity_km_per_mol": 7918, "highest_polar_longitudinal_frequency_cm-1": 899, "lines": [{"frequency_cm-1": -28, "symmetry": "Bg", "relative_intensity": null, "raman_active": true, "kinetic_energy": "O 70%, As 19%"}, {"frequency_cm-1": 40, "symmetry": "Bg", "relative_intensity": null, "raman_active": true, "kinetic_energy": "Ag 99%"}, {"frequency_cm-1": 42, "symmetry": "Bu (⊥ b)", "relative_intensity": 1, "raman_active": false, "kinetic_energy": "Ag 65%"}, {"frequency_cm-1": 60, "symmetry": "Bu (⊥ b)", "relative_intensity": 4, "raman_active": false, "kinetic_energy": "Ag 67%"}, {"frequency_cm-1": 63, "symmetry": "Bg", "relative_intensity": null, "raman_active": true, "kinetic_energy": "Ag 88%"}, {"frequency_cm-1": 96, "symmetry": "Bu (⊥ b)", "relative_intensity": 3, "raman_active": false, "kinetic_energy": "Zr 58%, O 33%"}, {"frequency_cm-1": 98, "symmetry": "Au (∥ b)", "relative_intensity": 0, "raman_active": false, "kinetic_energy": "Zr 37%, O 37%, Ag 18%"}, {"frequency_cm-1": 106, "symmetry": "Ag", "relative_intensity": null, "raman_active": true, "kinetic_energy": "Ag 68%, O 21%"}, {"frequency_cm-1": 117, "symmetry": "Bg", "relative_intensity": null, "raman_active": true, "kinetic_energy": "O 69%, As 29%", "motion": "shifts AsO₄ groups"}, {"frequency_cm-1": 128, "symmetry": "Bu (⊥ b)", "relative_intensity": 13, "raman_active": false, "kinetic_energy": "O 60%, Zr 27%"}, {"frequency_cm-1": 138, "symmetry": "Au (∥ b)", "relative_intensity": 0, "raman_active": false, "kinetic_energy": "Ag 38%, O 32%, Zr 25%"}, {"frequency_cm-1": 156, "symmetry": "Ag", "relative_intensity": null, "raman_active": true, "kinetic_energy": "O 55%, Ag 29%, As 16%"}, {"frequency_cm-1": 168, "symmetry": "Bu (⊥ b)", "relative_intensity": 6, "raman_active": false, "kinetic_energy": "O 86%"}, {"frequency_cm-1": 177, "symmetry": "Bu (⊥ b)", "relative_intensity": 30, "raman_active": false, "kinetic_energy": "Zr 58%, O 37%"}, {"frequency_cm-1": 193, "symmetry": "Bg", "relative_intensity": null, "raman_active": true, "kinetic_energy": "O 53%, As 47%"}, {"frequency_cm-1": 216, "symmetry": "Bu (⊥ b)", "relative_intensity": 36, "raman_active": false, "kinetic_energy": "Zr 49%, O 42%"}, {"frequency_cm-1": 218, "symmetry": "Au (∥ b)", "relative_intensity": 16, "raman_active": false, "kinetic_energy": "Zr 50%, O 48%"}, {"frequency_cm-1": 231, "symmetry": "Ag", "relative_intensity": null, "raman_active": true, "kinetic_energy": "O 68%, As 32%"}, {"frequency_cm-1": 240, "symmetry": "Bg", "relative_intensity": null, "raman_active": true, "kinetic_energy": "O 80%, As 20%"}, {"frequency_cm-1": 254, "symmetry": "Au (∥ b)", "relative_intensity": 0, "raman_active": false, "kinetic_energy": "O 46%, Zr 35%"}, {"frequency_cm-1": 255, "symmetry": "Bu (⊥ b)", "relative_intensity": 14, "raman_active": false, "kinetic_energy": "O 91%", "motion": "turns AsO₄ groups"}, {"frequency_cm-1": 261, "symmetry": "Au (∥ b)", "relative_intensity": 20, "raman_active": false, "kinetic_energy": "Zr 54%, O 36%"}, {"frequency_cm-1": 275, "symmetry": "Bg", "relative_intensity": null, "raman_active": true, "kinetic_energy": "O 92%"}, {"frequency_cm-1": 306, "symmetry": "Ag", "relative_intensity": null, "raman_active": true, "kinetic_energy": "O 100%", "motion": "bends AsO₄ groups"}, {"frequency_cm-1": 311, "symmetry": "Au (∥ b)", "relative_intensity": 28, "raman_active": false, "kinetic_energy": "O 93%", "motion": "bends AsO₄ groups"}, {"frequency_cm-1": 349, "symmetry": "Ag", "relative_intensity": null, "raman_active": true, "kinetic_energy": "O 97%", "motion": "bends AsO₄ groups"}, {"frequency_cm-1": 365, "symmetry": "Bu (⊥ b)", "relative_intensity": 23, "raman_active": false, "kinetic_energy": "O 53%, As 34%", "motion": "bends AsO₄ groups"}, {"frequency_cm-1": 382, "symmetry": "Au (∥ b)", "relative_intensity": 15, "raman_active": false, "kinetic_energy": "O 77%, Zr 22%", "motion": "bends AsO₄ groups"}, {"frequency_cm-1": 404, "symmetry": "Bg", "relative_intensity": null, "raman_active": true, "kinetic_energy": "O 75%, As 25%", "motion": "bends AsO₄ groups"}, {"frequency_cm-1": 410, "symmetry": "Au (∥ b)", "relative_intensity": 0, "raman_active": false, "kinetic_energy": "O 63%, As 24%", "motion": "bends AsO₄ groups"}, {"frequency_cm-1": 412, "symmetry": "Ag", "relative_intensity": null, "raman_active": true, "kinetic_energy": "O 81%, As 19%", "motion": "bends AsO₄ groups"}, {"frequency_cm-1": 425, "symmetry": "Bu (⊥ b)", "relative_intensity": 100, "raman_active": false, "kinetic_energy": "O 77%", "motion": "stretches Zr–O"}, {"frequency_cm-1": 440, "symmetry": "Au (∥ b)", "relative_intensity": 5, "raman_active": false, "kinetic_energy": "O 66%, Zr 32%"}, {"frequency_cm-1": 443, "symmetry": "Bg", "relative_intensity": null, "raman_active": true, "kinetic_energy": "O 81%, As 18%", "motion": "bends AsO₄ groups"}, {"frequency_cm-1": 455, "symmetry": "Bu (⊥ b)", "relative_intensity": 44, "raman_active": false, "kinetic_energy": "O 85%", "motion": "stretches Zr–O"}, {"frequency_cm-1": 457, "symmetry": "Ag", "relative_intensity": null, "raman_active": true, "kinetic_energy": "O 95%"}, {"frequency_cm-1": 704, "symmetry": "Bg", "relative_intensity": null, "raman_active": true, "kinetic_energy": "O 95%", "motion": "stretches Zr–O"}, {"frequency_cm-1": 779, "symmetry": "Bu (⊥ b)", "relative_intensity": 69, "raman_active": false, "kinetic_energy": "O 81%, As 19%", "motion": "stretches As–O antisymmetrically"}, {"frequency_cm-1": 792, "symmetry": "Au (∥ b)", "relative_intensity": 79, "raman_active": false, "kinetic_energy": "O 81%, As 19%", "motion": "stretches As–O antisymmetrically"}, {"frequency_cm-1": 798, "symmetry": "Bg", "relative_intensity": null, "raman_active": true, "kinetic_energy": "O 84%, As 16%", "motion": "stretches As–O antisymmetrically"}, {"frequency_cm-1": 806, "symmetry": "Bu (⊥ b)", "relative_intensity": 59, "raman_active": false, "kinetic_energy": "O 83%, As 17%", "motion": "stretches As–O antisymmetrically"}, {"frequency_cm-1": 811, "symmetry": "Ag", "relative_intensity": null, "raman_active": true, "kinetic_energy": "O 84%, As 16%", "motion": "stretches As–O antisymmetrically"}, {"frequency_cm-1": 871, "symmetry": "Au (∥ b)", "relative_intensity": 0, "raman_active": false, "kinetic_energy": "O 98%", "motion": "stretches As–O symmetrically"}, {"frequency_cm-1": 891, "symmetry": "Ag", "relative_intensity": null, "raman_active": true, "kinetic_energy": "O 99%", "motion": "stretches As–O symmetrically"}, {"frequency_cm-1": 904, "symmetry": "Bg", "relative_intensity": null, "raman_active": true, "kinetic_energy": "O 88%", "motion": "stretches As–O antisymmetrically"}]}, "ground_state": {"method": "r²SCAN", "program": "dft", "energy_above_hull_meV_per_atom": 27, "magnetic_order": "none"}, "notes_on_the_results": {"notes": ["The Born charges, as means over directions and each element's atoms, are 1.32 for Ag, 5.95 for Zr, 3.97 for As and −2.25 for O. A line's dipole needn't follow from the mean Born charges, since their principal values run from 4.81 to 7.36 for Zr and from −5.45 to −1.16 for O."]}, "run_times": {"this_property": ["r²SCAN DFPT Γ-point phonons, permittivity and Born charges with their ground state (16 atoms, 84 k-points, further k-points of its own for the field's response): 80 s on 16 vCPUs (Intel Xeon)."]}}